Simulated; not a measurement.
{"formula": "CaGdCuTe3", "space_group": "Cmcm", "property": "magnetic ground state among collinear orders", "method": {"name": "r²SCAN+rVV10", "program": "dft", "known_error": "On compounds whose moments are Gd's in our tests, it told rightly whether a magnet has a net moment or is an antiferromagnet in 74 of 88, and gave a net moment to 14 of the 68 antiferromagnets. Its competing phases and elements may have used any of our builds. Put on one zero, their energies agreed within 0.13 meV per atom in nine of ten, but about one magnetic run in fifty ended in another state."}, "notes": ["The moments are spins alone, and a site's is that within a sphere whose radius is about 0.4 of its atom's shortest bond.", "The values with spin–orbit coupling rest on a further run, with no atom moved and the spins started along c. All the others leave it out.", "Without spin–orbit coupling, a narrow gap in r²SCAN+rVV10 of a compound of Sb, Te, Hg or Tl can be too wide as well as too narrow.", "With spin–orbit coupling a gap in r²SCAN+rVV10 is usually too narrow, so it needn't be nearer the real one than the gap without."], "caution": "Some of these results are doubtful; see the notes after them.", "values": {"magnetic_order": "antiferromagnetic", "kind_of_order_is_decided_in_this_method": false, "net_moment_μB_per_formula_unit": 0.0, "site_moments_μB": {"Gd": [7.02, -7.02]}, "with_spin_orbit": {"sizes_of_spin_moments_μB": {"Gd": 7.0}}, "without_it_on_the_same_k_points": {"sizes_of_spin_moments_μB": {"Gd": 7.02}}, "list_of_orders": [{"order": "the ground state's order (spins opposed in none of the Gd–Gd pairs at 4.25 Å, all at 5.68 Å and none at 7.38 Å)", "energy_meV_per_magnetic_atom": -0.5}, {"order": "spins opposed in none of the Gd–Gd pairs at 4.25 Å, all at 5.68 Å and all at 7.38 Å", "energy_meV_per_magnetic_atom": -0.5}, {"order": "spins opposed in none of the Gd–Gd pairs at 4.25 Å, half at 5.68 Å and all at 7.38 Å", "energy_meV_per_magnetic_atom": -0.4}, {"order": "spins opposed in none of the Gd–Gd pairs at 4.25 Å, half at 5.68 Å and none at 7.38 Å", "energy_meV_per_magnetic_atom": -0.3}, {"order": "parallel spins", "energy_meV_per_magnetic_atom": 0}, {"order": "spins opposed in all of the Gd–Gd pairs at 4.25 Å, none at 5.68 Å and half at 7.38 Å", "energy_meV_per_magnetic_atom": 0.1}]}, "structure": {"cell": {"a": 4.248, "b": 14.132, "c": 11.354}, "sites": [["Ca", "4c", 0, 0.2409, 0.25], ["Gd", "4a", 0, 0, 0], ["Cu", "4c", 0, 0.526, 0.25], ["Te", "4c", 0, 0.9127, 0.25], ["Te", "8f", 0, 0.3548, 0.5731]], "relaxed_in": "r²SCAN+rVV10", "starting_structure": "a calculated one from the Alexandria database"}, "ground_state": {"method": "r²SCAN+rVV10", "program": "dft", "energy_above_hull_meV_per_atom": 15}, "notes_on_the_results": {"notes": ["By their coarse meshes of k-points, the list's energies can be several meV off.", "The lowest orders that were compared lie within 1 meV per magnetic atom of each other, so in this method the crystal would order only below about 10 K, if at all, unless other pairs of spins couple more strongly.", "The magnetic order is undecided, since the lowest states are too close to rank with confidence. One of them has a net moment of 7.0 μB per formula unit, and the values are for another. Spins are parallel out to 4.25 Å, and opposed in all of the Gd–Gd pairs at 5.68 Å and in all at 7.09 Å. The spins form alternating (001) layers, 5.7 Å apart.", "This is the lowest state found from nine collinear starts. The list's distances and energies, per Gd, are from rougher runs with fewer k-points, on the structure relaxed from parallel spins. With the full k-points, and relaxed only where that promised a gain, this state lies 0.4 meV per Gd below parallel spins. Relaxing this order promised next to no gain, so its structure is the one to which the parallel start relaxed. The gap depends on the order: in r²SCAN+rVV10 and on the same k-points, another state, with a net moment of 7.0 μB per formula unit, has a gap that is 0.22 eV narrower. In the rougher runs, an opposed order at +0.2 meV per Gd has a gap in r²SCAN+rVV10 that is 0.31 eV wider than parallel spins'. The list leaves out further states, from −0.2 up."]}}